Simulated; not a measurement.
{"formula": "Cs3TeF8", "space_group": "I-42m", "property": "band gap", "method": {"name": "HSE06, without phonons or spin–orbit coupling, but for the values that name the coupling", "program": "dft", "known_error": "We have no test on such magnets, and in our tests on 44 magnetic insulators of 3d metals HSE06 missed the measured gap by 0.7 eV on average."}, "notes": ["Whether the gap is direct is judged in the zone of the magnetic cell, which is twice as large as the crystal's primitive cell and folds its bands.", "That is with the moments along c, and is only an estimate, since a magnet's band edges may be other states in the two methods.", "The remaining notes are on the crystal's structure and ground state.", "r²SCAN can choose the wrong magnetic order, or give one to a crystal that really has none."], "caution": "The crystal's structure or ground state is in some doubt; see the notes after the results.", "values": {"band_gap_eV": 1.42, "gap_type": "indirect", "least_direct_gap_eV": 1.51, "band_gap_with_spin_orbit_eV": 1.42, "sizes_of_the_largest_moments_within_atomic_spheres_μB": {"Te": 0.18}}, "structure": {"cell": {"a": 7.211, "c": 9.209}, "sites": [["Cs", "2a", 0, 0, 0], ["Cs", "4d", 0, 0.5, 0.25], ["Te", "2b", 0, 0, 0.5], ["F", "8i", 0.1202, 0.1202, 0.3147], ["F", "8i", 0.1945, 0.1945, 0.5645]], "relaxed_in": "r²SCAN", "starting_structure": "a calculated one from the Alexandria database"}, "ground_state": {"method": "r²SCAN", "program": "dft", "energy_above_hull_meV_per_atom": 39, "band_gap_eV": 0.52, "band_gap_with_spin_orbit_eV": 0.52, "magnetic_order": "antiferromagnetic"}, "notes_on_the_results": {"notes": ["Spin–orbit coupling doesn't change the gap in r²SCAN on this structure, and so is taken not to change HSE06's.", "The remaining notes are on the crystal's structure and ground state.", "Another structure of this formula, one built by analogy with a form of Cs₃BiF₈, in space group P6_3mc, lies 37 meV per atom below the crystal.", "By the formula's charges, its Te has a partly filled s shell, so in the real crystal those ions may split into two valences, and have no moments. In our tests the lowest forms of BaBiO₃, SrBiO₃ and BiO₂ had two Bi sites and no moments."]}, "run_times": {"this_property": ["HSE06 single point with band energies (24 atoms, 3×3×3 k-mesh, bands at 5 k-points, spin-polarised): 42 s on 16 vCPUs (AMD EPYC)."]}}